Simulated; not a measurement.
{"formula": "Bi2MgTe4", "space_group": "R-3m", "property": "Seebeck coefficient against doping and temperature", "of": {"carriers": "electrons"}, "method": {"name": "Boltzmann equation at a constant relaxation time, on r²SCAN's bands with spin–orbit coupling and without rVV10", "program": "The DFT code and BoltzTraP2 26.3.1", "known_error": "In our tests on six undoped semimetals at 300 K, it had the wrong sign in four, and missed the measured coefficients by 9 to 177 μV/K. In later tests with the DFT code on ScAs and WSi₂, whose bands overlap by over 1 eV, it had the right signs, and missed their small coefficients by up to 7 μV/K. In our tests on 18 doped crystals with gaps under 1 eV in r²SCAN, it missed 76 measured coefficients by 24 μV/K in the median, and nine in ten by under 100. Our checks add no k-points between the lines that a note describes, so a value can occasionally be off by several times what they show, above all where many bands cross near an edge, as in a supercell."}, "notes": ["The undoped values hang on the gap, and the coefficient above all on the assumption that electrons and holes have the same relaxation time.", "Each mass is that of one parabolic band with as many electrons and the same conductivity or Seebeck coefficient. Those are of the electrons alone, and count the undoped crystal's own among them.", "While one sign of carrier conducts, the coefficient depends on how the relaxation time changes with energy, and not on its length. The second set of values has scattering in proportion to the density of states, which in doped crystals missed measurements by more, nearly always falling short, and sometimes had the wrong sign.", "Doping only moves the Fermi level in the static crystal's bands, which is crude at 10²¹ per cm³. Phonon drag and polarons are left out, and whether the crystal can be so doped or so heated isn't calculated.", "The remaining notes are on the crystal's structure and ground state.", "The ground state's two gaps alone don't show whether spin–orbit coupling has inverted the bands.", "Without spin–orbit coupling, the gap in r²SCAN+rVV10 of a compound of Pb, Bi or Po can be far wider than the real one, as it is in PbTe and Bi₂Te₃.", "With spin–orbit coupling a gap in r²SCAN+rVV10 is usually too narrow, unless the bands are inverted, so it needn't be nearer the real one than the gap without."], "caution": "Some of these results are doubtful; see the notes after them.", "structure": {"cell": {"a": 4.347, "c": 41.814}, "sites": [["Bi", "6c", 0, 0, 0.4224], ["Mg", "3a", 0, 0, 0], ["Te", "6c", 0, 0, 0.1301], ["Te", "6c", 0, 0, 0.2947]], "relaxed_in": "r²SCAN+rVV10", "starting_structure": "a calculated one, made by putting other elements into a structure from the Materials Project or the Crystallography Open Database and relaxing it with the learned potential PET-OMat"}, "values": {"net_doping_per_cm3": [1e+18, 1e+19, 1e+20, 1e+21], "seebeck_coefficient_microvolt_per_K": {"300 K": [-203, -97, -41, null], "600 K": [-103, -158, -100, null], "900 K": [-70, -114, -147, null]}, "seebeck_coefficient_with_scattering_by_density_of_states_microvolt_per_K": {"300 K": [-121, -16, 28, null], "600 K": [-89, -59, 24, null], "900 K": [-66, -60, -3, null]}, "seebeck_coefficient_by_axis_microvolt_per_K": {"a": {"300 K": [-204, -97, -41, null], "600 K": [-108, -160, -98, null], "900 K": [-78, -119, -145, null]}, "c": {"300 K": [-185, -85, -50, null], "600 K": [-21, -116, -132, null], "900 K": [48, -23, -192, null]}}, "conductivity_over_relaxation_time_1e18_per_ohm_m_s": {"300 K": [0.26, 1.6, 5.7, null], "600 K": [0.67, 1.2, 5.5, null], "900 K": [1.6, 1.8, 5.2, null]}, "conductivity_over_relaxation_time_by_axis_1e18_per_ohm_m_s": {"a": {"300 K": [0.36, 2.2, 8.3, null], "600 K": [0.94, 1.8, 7.9, null], "900 K": [2.2, 2.5, 7.4, null]}, "c": {"300 K": [0.045, 0.26, 0.35, null], "600 K": [0.12, 0.19, 0.59, null], "900 K": [0.29, 0.3, 0.72, null]}}, "undoped_seebeck_coefficient_microvolt_per_K": {"300 K": -100, "600 K": -82, "900 K": -64}, "undoped_seebeck_coefficient_with_scattering_by_density_of_states_microvolt_per_K": {"300 K": -121, "600 K": -89, "900 K": -67}, "undoped_seebeck_coefficient_by_axis_microvolt_per_K": {"a": {"300 K": -107, "600 K": -87, "900 K": -72}, "c": {"300 K": -10, "600 K": 4, "900 K": 56}}, "undoped_conductivity_over_relaxation_time_1e18_per_ohm_m_s": {"300 K": 0.099, "600 K": 0.63, "900 K": 1.6}, "undoped_conductivity_over_relaxation_time_by_axis_1e18_per_ohm_m_s": {"a": {"300 K": 0.14, "600 K": 0.89, "900 K": 2.2}, "c": {"300 K": 0.021, "600 K": 0.12, "900 K": 0.29}}, "undoped_carriers_of_each_sign_per_cm3": {"300 K": 2.7e+17, "600 K": 3.5e+18, "900 K": 1.4e+19}, "fermi_level_above_the_conduction_band_bottom_eV": {"300 K": [0.01, 0.1, 0.26, null], "600 K": [0.0, 0.06, 0.23, null], "900 K": [0.01, 0.03, 0.2, null]}, "conductivity_mass_in_electron_masses": {"300 K": [0.12, 0.18, 0.5, null], "600 K": [0.22, 0.26, 0.52, null], "900 K": [0.38, 0.39, 0.56, null]}, "seebeck_mass_in_electron_masses": {"300 K": [0.12, 0.16, 0.3, null], "600 K": [0.19, 0.21, 0.39, null], "900 K": [0.3, 0.31, 0.46, null]}, "highest_power_factor_over_relaxation_time_1e10_W_per_m_K2_s": {"300 K": 3.6, "600 K": 10, "900 K": 18}, "doping_at_that_power_factor_per_cm3": {"300 K": 4e+20, "600 K": 4e+20, "900 K": 5e+20}, "seebeck_coefficient_at_that_power_factor_microvolt_per_K": {"300 K": -48, "600 K": -80, "900 K": -103}, "with_a_coefficient_of_at_least_100_microvolt_per_K": {"highest_power_factor_over_relaxation_time_1e10_W_per_m_K2_s": {"300 K": 1.5, "600 K": 5.3}, "doping_at_that_power_factor_per_cm3": {"300 K": 6e+18, "600 K": 1e+20}, "seebeck_coefficient_at_that_power_factor_microvolt_per_K": {"300 K": -120, "600 K": -100}}, "gap_of_these_bands_eV": 0.08}, "ground_state": {"method": "r²SCAN+rVV10", "program": "dft", "energy_above_hull_meV_per_atom": 9, "magnetic_order": "none"}, "notes_on_the_results": {"notes": ["The undoped crystal's own electrons and holes change the coefficient by 10 μV/K or more up to 10¹⁸ per cm³ at 300 K, up to 10¹⁹ at 600 K and up to 10¹⁹ at 900 K, and the second set's often at heavier doping and lower temperature too. Those values hang on the gap, and on giving electrons and holes the same relaxation time. r²SCAN usually makes a gap too narrow. HSE06 gives these bands a gap of 0.16 eV.", "The bands have a gap of 0.08 eV, against a gap of 1.05 eV without spin–orbit coupling. A narrow gap or an overlap can change much with the method, and these results with it.", "The sums count the calculated bands' states within 1.2 eV of the band edges, with BoltzTraP2's limit on the Fermi function's argument (fd._FD_XMAX) set to 60. For the second set, our script finds the mean squared velocity at each energy in bins of 0.005 meV, on up to eight randomly shifted k-meshes.", "BoltzTraP2 interpolated the bands from 527 k-points that symmetry leaves distinct, and misses further points near the edges by about 1 meV. The crystal's lattice planes lie up to 13.9 Å apart, so each k-point near a band edge was put on a line of 16 across the zone, at right angles to those planes. As a check, the sums were repeated with lines of half as many, and with a Fourier series that is smoother from one line to the next, and on a coarser mesh of the interpolated bands, each time with other random shifts. That changes the given tables of Seebeck coefficients and conductivities by 5% or less, with a coefficient's size taken as at least 86 μV/K and at most 500.", "A null Seebeck coefficient at one doping is where the Fermi level would lie over 0.5 eV beyond the gap, which wasn't calculated.", "The values without an axis are for grains of all orientations side by side. It can conduct under 5% as well along c as it does at best, so the coefficient there is of little use, and a few carriers of the other sign can set it.", "The highest power factor is sought among the dopings of 10¹⁷ to 10²¹ per cm³ that give the coefficient the carriers' own sign, and leave the Fermi level within 0.5 eV of the gap. At 300 and 600 K its coefficient is under 100 μV/K in size, so the carriers' own conduction of heat would leave a poor thermoelectric."]}, "run_times": {"this_property": ["r²SCAN single point, 2 runs (7 atoms): 5 s (196 k-points) and 7 s (49 k-points) on 4 vCPUs (AMD EPYC).", "r²SCAN single point with band energies, 3 runs (7 atoms, 49 k-points): from 6 s (bands at 24 k-points) to 28 s (bands at 45 k-points) on 4 vCPUs, summing to 43 s.", "r²SCAN+SOC single point with band energies, 4 runs (7 atoms, 49 k-points): from 8 s (bands at 20 k-points) to 15 s (bands at 32 k-points) on 16 vCPUs (Intel Xeon), summing to 42 s.", "r²SCAN+SOC single point with band energies, 2 runs (7 atoms, 49 k-points): 2.2 min (bands at 224 k-points) and 2.9 min (bands at 225 k-points) on 4 vCPUs (Intel Xeon).", "BoltzTraP2, band interpolation and Boltzmann transport, 4 runs (7 atoms, 7 bands): from 16 s (271 irreducible k-points) to 34 s (527 irreducible k-points) on 4 vCPUs (AMD EPYC), summing to 87 s.", "Together these used 41 vCPU-minutes."]}}